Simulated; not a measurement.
{"formula": "PrCo4B", "space_group": "P6/mmm", "property": "magnetic moments under pressure", "method": {"name": "r²SCAN, from cells of slightly less and more volume with the shape and atoms relaxed, at 0 K", "program": "our DFT code", "known_error": "In our tests of r²SCAN on three strongly magnetic metals, the net moment's fall with pressure was within 12% of the measured one in two of them, but three times too small in YFe₂, and in 29 crystals whose d ln m/d ln V was 1 or more, another meta-GGA found no magnetic order in half, and typically differed by a factor of two in the rest; none of those tests used our PAW files with 4f in the core."}, "notes": ["The remaining notes are on the crystal's structure and ground state.", "Pr is calculated as trivalent, with its 4f electrons held in the core, so their moment and levels are left out. Its PAW file is pslibrary's, regenerated with an added f projector that was set by agreement with VASP.", "r²SCAN puts the magnetic metals Cr, Fe and Co too low in energy beside many of their compounds, so one that has been made can seem unstable, most of all where that element is among its competing phases.", "r²SCAN can give a metal moments that are too large, or that the real one lacks, and can choose the wrong order."], "caution": "The crystal's structure or ground state is in some doubt; see the notes after the results.", "structure": {"cell": {"a": 5.135, "c": 6.781}, "sites": [["Pr", "1a", 0, 0, 0], ["Pr", "1b", 0, 0, 0.5], ["Co", "2c", "1/3", "2/3", 0], ["Co", "6i", 0.5, 0, 0.2875], ["B", "2d", "1/3", "2/3", 0.5]], "relaxed_in": "r²SCAN", "starting_structure": "a measured one from the Crystallography Open Database"}, "values": {"log_moment_slope_with_log_volume": 1.46, "hydrostatic_bulk_modulus_GPa": 149}, "ground_state": {"method": "r²SCAN", "program": "our DFT code", "energy_above_hull_meV_per_atom": 94, "magnetic_order_without_4f_moments": "ferromagnetic", "kind_of_order_is_decided_in_this_method": false}, "notes_on_the_results": {"notes": ["With 2% less and more volume (steps of 0.02 in ln V), and the shape and atoms relaxed, in the same magnetic order, the pressure changes by +3.10 and −2.88 GPa, which is a bulk modulus of 149 GPa. Each 1% of volume changes a by 0.35% and c by 0.30%.", "The integral of the spin density's size, which is 1.07 μB per atom, changes by −2.99% when squeezed and by +2.85% when stretched, so d ln m/d ln V is 1.46. The net moment changes by −0.097 and +0.089 μB per formula unit.", "The remaining notes are on the crystal's structure and ground state.", "The magnetic order is undecided, since no other order was obtained on this structure.", "A distortion to a lower symmetry strains the crystal by up to 1.4% and shifts atoms by up to 0.03 Å, which is averaged out in the structure that is given."]}, "run_times": {"this_property": ["Our DFT code, r²SCAN relaxation in a fixed cell, 8 runs (12 atoms, 600 k-points, spin-polarised): from 33 s (2 steps) to 60 s (5 steps) on 16 vCPUs (AMD EPYC), summing to 6.5 min."]}}